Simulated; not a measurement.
{"formula": "Sr2RuInN", "space_group": "P4/mmm", "property": "relaxed structure and formation energy", "method": {"name": "r²SCAN", "program": "dft", "known_error": "On compounds other than oxides and halides in our tests, it missed measured formation enthalpies by 0.06 eV per atom and volumes by 1.6% on average. Its competing phases and elements may have used any of our builds. Put on one zero, their energies agreed within 0.13 meV per atom in nine of ten, but about one magnetic run in fifty ended in another state."}, "notes": ["A learned potential took the relaxation's first steps, and DFT finished it. No distortion of lower symmetry was looked for, except any that an order of spins or orbitals brings, so the crystal may be unstable against one.", "The hull is built from a list of measured and predicted phases of these elements, in the same method. Most of those were relaxed by a learned potential and then loosely by DFT, which in a few left the potential's cell as it was.", "In our tests the cohesive energies of 22 transition metals missed by 0.4 eV per atom on average, and a compound carries its elements' errors in proportion.", "The states at the Fermi level are averaged over about 0.1 eV.", "Our list of phases has no other structure of this formula, so none was compared."], "structure": {"cell": {"a": 5.473, "c": 3.828}, "sites": [["Sr", "2e", 0, 0.5, 0.5], ["Ru", "1a", 0, 0, 0], ["In", "1c", 0.5, 0.5, 0], ["N", "1b", 0, 0, 0.5]], "relaxed_in": "r²SCAN", "before_relaxation": {"source": "a calculated one from the Alexandria database", "space_group": "P4/mmm", "cell": {"a": 5.513, "c": 3.853}, "sites": [["Sr", "2e", 0, 0.5, 0.5], ["Ru", "1a", 0, 0, 0], ["In", "1c", 0.5, 0.5, 0], ["N", "1b", 0, 0, 0.5]]}}, "values": {"formation_energy_eV_per_atom": -0.465, "energy_above_hull_meV_per_atom": 105, "cohesive_energy_eV_per_atom": 3.88, "band_gap_eV": 0.0, "states_at_fermi_level_per_eV_per_atom": 0.37, "unenhanced_sommerfeld_coefficient_mJ_per_K2_per_mol_of_atoms": 0.88, "density_g_per_cm3": 5.87, "volume_Å3_per_atom": 22.94, "magnetic_order": "none", "dimensions_of_bonding": 3, "is_polar": false, "nearest_neighbours_Å": {"Ru–N": 1.91, "Sr–N": 2.74, "Sr–In": 3.34}, "neighbours": {"Sr": "2 N at 2.74 Å (180° apart), 4 Ru at 3.34 Å and 4 In at 3.34 Å", "Ru": "2 N at 1.91 Å (180° apart) and 8 Sr at 3.34 Å", "In": "8 Sr at 3.34 Å", "N": "2 Ru at 1.91 Å (180° apart) and 4 Sr at 2.74 Å [NRu₂Sr₄ octahedron]"}, "shortest_distances_of_other_pairs_Å": {"Sr–Sr": 3.83, "Ru–Ru": 3.83, "In–In": 3.83, "Ru–In": 3.87}, "lowest_mixture_of_other_formulas": [{"formula": "Sr4In2N", "space_group": "I4_1/amd", "share_of_atoms": 0.35, "formation_energy_eV_per_atom": -0.646, "structure_is_from": "the Materials Project"}, {"formula": "Sr3RuN3", "space_group": "P6_3/m", "share_of_atoms": 0.35, "formation_energy_eV_per_atom": -0.717, "structure_is_from": "the Materials Project"}, {"formula": "SrIn2", "space_group": "P6_3/mmc", "share_of_atoms": 0.15, "formation_energy_eV_per_atom": -0.621, "structure_is_from": "the Materials Project"}, {"formula": "Ru", "share_of_atoms": 0.15}], "energy_above_that_mixture_meV_per_atom": 105}, "notes_on_the_results": {"notes": ["The formation energy is relative to fcc Sr (ferromagnetic in r²SCAN, unlike the real metal; the moments lower that metal by about 8 meV per Sr atom), hcp Ru, tetragonal In and N₂ molecules.", "No lower state came from starting with parallel or opposed spins."]}, "run_times": {"relaxation_and_ground_state": ["The learned potential PET-MAD, first guess at the structure, which DFT may not use (5 atoms): 16 s on 4 vCPUs (AMD EPYC).", "r²SCAN single point, 11 runs: from 5 s (5 atoms, 72 k-points, spin-polarised) to 25 s (10 atoms, 160 k-points, spin-polarised, light settings) on 4 vCPUs (AMD EPYC), summing to 2.3 min.", "r²SCAN relaxation, 2 runs (5 atoms, 4 steps): 9 s (320 k-points) and 21 s (784 k-points) on 4 vCPUs (AMD EPYC).", "r²SCAN single point with band energies (5 atoms, 350 k-points, bands at 194 k-points): 11 s on 4 vCPUs (AMD EPYC).", "Together these used 13 vCPU-minutes."]}}